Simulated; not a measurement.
{"formula": "Y3Al5O12", "space_group": "Ia-3d", "property": "relaxed structure and ground state", "method": {"name": "r²SCAN+D3", "program": "dft", "in_general": "The crystal is relaxed with density functional theory in a plane-wave PAW code, using r²SCAN+D3, with spin. That is r²SCAN, a meta-GGA functional, with the D3(BJ) correction for dispersion forces. DFT starts from a learned potential's guess (PET-MAD or PET-OMat) where that lies near the starting structure, and from the starting structure too where the guess goes far. A few collinear magnetic orders are tried wherever a moment survives, and the relaxation keeps the starting symmetry unless such an order lowers it. All this is at 0 K, for perfectly ordered crystals, without zero-point energy, spin–orbit coupling or a Hubbard U. D3 adds an attraction between pairs of atoms, whose strength goes by their elements and their numbers of neighbours. It is used with Becke–Johnson damping and without its three-body term. D4 has one, but its pair terms differ too, since they depend on charges and have other fitted numbers. In the binding between layers, chains or molecules, that difference outweighed the triples in about half of 38 crystals that we compared. For some elements the pairs' strength can change abruptly with the number of neighbours, which put steps of up to 75 meV per atom in the energies of their measured crystals as we scaled the cells. Such steps turned up with Cr, Mn, Fe, Co, Ni, Ge, Mo, Tc, Ru, Pd, In, Sn, W, Re, Tl and Pb, though seldom with some of them."}, "structure": {"cell": {"a": 11.976}, "sites": [["Y", "24c", 0.125, 0, 0.25], ["Al", "16a", 0, 0, 0], ["Al", "24d", 0.375, 0, 0.25], ["O", "96h", 0.0308, 0.0506, 0.6489]], "relaxed_in": "r²SCAN+D3", "starting_structure": "a measured one from the Crystallography Open Database", "before_relaxation": {"space_group": "Ia-3d", "cell": {"a": 12}, "sites": [["Y", "24c", 0.125, 0, 0.25], ["Al", "16a", 0, 0, 0], ["Al", "24d", 0.375, 0, 0.25], ["O", "96h", 0.0303, 0.0506, 0.6488]]}}, "values": {"volume_Å3_per_atom": 10.74, "density_g_per_cm3": 4.59, "formation_energy_eV_per_atom": -3.62, "band_gap_eV": 5.11, "least_direct_gap_eV": 5.11, "magnetic_order": "none"}, "measured": ["Measured at an unlisted temperature: a = 12.000 Å (Dobrzycki et al., Inorganic Chemistry, 2004; COD 4312143). The relaxed volume is 0.6% smaller. In the measured cell, the relaxed fractional coordinates put every atom within 0.01 Å of its measured place."], "notes_on_the_results": {"notes": ["Relaxed Y₃Al₅O₁₂: space group Ia-3d, 80 atoms in the primitive cell, 10.74 Å³ per atom, 4.59 g/cm³", "Neighbours: Y has 8 O (4 at 2.31 and 4 at 2.43 Å). Al1 has 6 O at 1.92 Å [AlO₆ octahedron, angles 87 to 93°]. Al2 has 4 O at 1.76 Å [AlO₄ tetrahedron, angles 100 to 114°]. O has 2 Al at 1.76 and 1.92 Å (131° apart) and 2 Y at 2.31 and 2.43 Å. The shortest Y–Al distance is 2.99 Å, Al–Al 3.35 Å and Y–Y 3.67 Å.", "Formation energy: −3.620 eV per atom, from hcp Y (space group P6_3/mmc, ferromagnetic in r²SCAN+D3, unlike the real metal; the moments lower it by about 40 meV per atom), fcc Al (space group Fm-3m) and O₂ molecules.", "Magnetism: no moments survive from a start with parallel spins.", "Band gap (r²SCAN+D3): 5.11 eV, direct, at Γ."]}, "run_times": {"this_calculation": ["The learned potential PET-MAD, first guess at the structure, which DFT may not use (80 atoms): 15 s on 4 vCPUs (AMD EPYC).", "r²SCAN+D3 single point, 2 runs (80 atoms): 16 s (3×3×3 k-mesh, spin-polarised) and 25 s (4×4×4 k-mesh) on 16 vCPUs (Intel Xeon).", "r²SCAN+D3 relaxation (80 atoms, 3×3×3 k-mesh, 5 steps): 27 s on 16 vCPUs (Intel Xeon).", "r²SCAN+D3 single point with band energies, 3 runs (80 atoms, 3×3×3 k-mesh): from 11 s (bands at 2 k-points) to 15 s (bands at 8 k-points) on 16 vCPUs (Intel Xeon), summing to 38 s.", "s-dftd3, D3 dispersion energies at several volumes (80 atoms): 1 s on 4 vCPUs (AMD EPYC).", "Together these used 29 vCPU-minutes."]}}